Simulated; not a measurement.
{"subject": "A step of wet etching: the Si–N bond of Si(OSiH₃)(NH₂)₂–NHSiH₃, attacked in water by H₃PO₄ with H₃O⁺, with 3 further water molecules", "context": "The cluster is a free molecule that stands for one site of silicon oxynitride, with no lattice to hold it. The etchant is met in hot phosphoric acid. Clusters and etchants are crossed systematically, so this needn't be a workable etch, and one step's rate isn't a film's etch rate.", "cluster_smiles": "N[Si:1](N)(O[SiH3])[NH:2][SiH3]", "etchant_smiles": "[OH:3]P(O)(O)=O.[OH3+]", "numbered_atoms": "1 is the centre, 2 leaves it, and 3 or an atom like it attacks. Protons on N, O, S and halogens are free to move, so the names are of the starting forms.", "total_charge": 1, "method": {"search": "A learned potential (OrbMol-v2), with a correction for the solvent that we fitted to DFT, searched at random for the complexes, intermediates and saddles, with protons passing directly or by way of the other molecules. It kept only paths on which the named etchant breaks the named bond, though a water may bind the centre too, and which leave the cluster's other bonds whole. So an attack by another of the molecules, on another bond or on a capping group may be faster. Most of that search ran on a quicker network that we taught to copy the potential, which then refined the lowest. All structures are closed shells, so no path by way of radicals, or of the solid's own electrons and holes, was searched.", "structures_and_vibrations": "B3LYP-D4 in PySCF, in a C-PCM continuum of water with SMD's radii (but at least 2 Å for metals), then converged the lowest candidates, followed each saddle downhill to both its ends by relaxations in short steps, and gave the vibrations, by differences of its forces. Its basis is def2-SVP on H to F, and def2-TZVP on heavier atoms without the main groups' f functions, with diffuse functions on N, chalcogens and halogens. Every structure, vibration and energy here is from DFT or beyond. ", "energies": "Final energies are single points by PySCF, in the def2-TZVPD basis with density fitting, in SMD's continuum of water at 25 °C, with SMD18's radii for Br and I and at least 2 Å for each metal. Elements past Kr have def2's scalar-relativistic core potentials, and there is no other relativity, no spin–orbit coupling and no counterpoise correction. The second continuum is C-PCM, with 1.2 times the van der Waals radii (1.32 Å for H, and at least 2.4 Å for metals) and no surface tensions. The values in a vacuum are on the same structures. There most ions with two or more negative charges don't bind their last electrons, which only the basis holds in. CCSD(T) is a composite estimate of its basis limit in a vacuum, with ωB97M-V's solvation energy added: Hartree–Fock in quadruple zeta, MP2's correlation extrapolated from triple and quadruple zeta (both by PySCF), and Psi4's DLPNO-CCSD(T) less its local MP2 in triple zeta, with its normal cut-offs, but for a tight one on pairs and looser ones on triples. The bases are jun-cc-pV(n+d)Z for H, B to F and Al to Cl, cc-pwCVnZ for the d block, and aug-cc-pwCVnZ less its highest diffuse shell for the heavier p block, with core potentials from Cu on. The d block's outer cores and the heavier p block's d shells are correlated, and other cores are frozen. On 14 small reactions of ours, the local approximation was 0.014 eV (0.6% of their mean size) from canonical CCSD(T) on average, and at most 0.04 eV (3%), and bound every complex a little too weakly.", "charges_and_bond_orders": "Charges, Wiberg's bond orders (both in intrinsic atomic orbitals) and frontier levels are ωB97M-V's in SMD. Atoms are numbered by their lines in that point's own structure, and angles are in degrees.", "free_energies": "A free energy adds to each method's energy the zero-point and thermal terms of a rigid rotor and harmonic oscillator, with Grimme's free-rotor entropy for soft modes, at 1 mol/L. Each state is the lowest arrangement that was found for it, with no symmetry number or entropy of conformers, so values are for one bond. Changes of conformer and of hydrogen bonds, the moves of protons away from an intermediate's centre or within the reactants' and products' complexes, and a metal's uptake of water are all taken to be fast.", "barriers_and_rates": "The barrier is the largest rise in free energy along the path, from the separate reactants, their complex, or any intermediate that is reached before that rise's top. B3LYP-D4, with estimated thermal terms, judges which minima off the path are so reached. But where such a minimum seemed deep enough to raise the barrier, and its way in lay within about 30 kJ/mol of that top, ωB97M-V at 25 °C settles it for all methods. Every method's barrier is along the path that is lowest by ωB97M-V, which needn't be its own lowest. Rates are Eyring's, with no tunnelling or recrossing. The continuum is that of pure water at 25 °C at every temperature, which is a rough stand-in for a hot or concentrated bath, and its own entropy is counted in the energy. Bringing molecules together costs a gas's entropy here, so a barrier from the separate reactants probably grows too fast with temperature, by roughly 15 kJ/mol in 100 K, and these rates give no reliable activation energy."}, "known_errors": "These calculations missed their check against measurements, in every method. On 31 measured rates of molecules in water, ωB97M-V's barriers are 13 kJ/mol (17%) off on average, which is over a hundredfold in rate. It orders 49 of 53 clearly different pairs of molecules' rates rightly, but its differences are about as far off as the measured ones are large. Against 19 etch rates of Si, Ge and their compounds, each taken as one site's barrier, it's 27 kJ/mol (30%) off, and orders only 16 of 21 clear pairs rightly, so it doesn't predict selectivities. Its 22 activation energies are 30 kJ/mol (51%) too low on average. No molecule tested an oxidation, fluoride's attack on Si, or any bond of Si or Ge but Si–O, and nothing tested HfO₂, ZrO₂, a low-k film or any III–V compound but AlN. For Si–N bonds, ωB97M-V's barriers are 38 kJ/mol (40%) too low on average against six etch rates of silicon nitride, and they wrongly make it faster than silica in dilute HF. In our own tests, three new searches in place of the one, with an earlier and less thorough way of following them up, moved 102 barriers by 4 kJ/mol (6%) on average, 13 of them by over 10, and by at most 26. Converging and vibrating the structures again in a triple-zeta basis on every atom moved 21 smaller cases' barriers by 1.2 kJ/mol (1.4%) on average, and by at most 4. The forces leave out the grid's response. Adding it, on a finer grid, moved 34 structures' free energies by 0.3 kJ/mol on average (0.4% of a typical barrier), and by at most 3.", "separate_reactants": {"about": "The zero of every level is the cluster alone at 1 mol/L, and the etchant together with its waters at 1 mol/L, each in the continuum. That leaves out the coming together of H₃PO₄ and H₃O⁺ from a dilute bath, whose free energy is +10 kJ/mol by ωB97M-V at 1 mol/L, from three waters round each. The etchant's waters are arranged as in a further search, for forms with fewer hydrogen bonds, whose softer vibrations lower the free energy. ", "cluster": {"centre": "Si2", "centre's_charge": 1.8, "centre's_neighbours": [{"atoms": "Si2–N4", "group": "NH(Si), which leaves", "length_ang": 1.722, "bond_order": 0.75, "charge": -1.2, "hydrogen_bonds_accepted": 0}, {"atoms": "Si2–N1", "group": "NH₂", "length_ang": 1.71, "bond_order": 0.82, "charge": -1.06, "hydrogen_bonds_accepted": 0, "angle_from_the_leaving_atom": 120}, {"atoms": "Si2–N3", "group": "NH₂", "length_ang": 1.702, "bond_order": 0.84, "charge": -1.05, "hydrogen_bonds_accepted": 0, "angle_from_the_leaving_atom": 108}, {"atoms": "Si2–O6", "group": "O(Si)", "length_ang": 1.654, "bond_order": 0.67, "charge": -1.02, "hydrogen_bonds_accepted": 0, "angle_from_the_leaving_atom": 101}], "highest_filled_eV": -9.398, "lowest_empty_eV": 0.854}, "etchant_with_its_waters": {"molecules": "H₄PO₄⁺ + 4 H₂O", "highest_filled_eV": -12.009, "imaginary_modes_counted_as_real_per_cm": ["22i"]}}, "mechanism": "associative: the centre takes a new group, and the bond breaks afterwards", "lowest_path_found": [{"point": "the reactants' complex", "molecules": "Si₃H₁₃N₃O²⁺ + H₂PO₄⁻ + 4 H₂O", "free_energy_at_25_C_kJ_per_mol": {"ωB97M-V": -3.9, "PBE0-D3(BJ)": -19.3, "r²SCAN-D4": -12.1, "LC-ωPBE-D3(BJ)": -9.0, "ωB97M-V in C-PCM": 1.8}, "energy_without_thermal_terms_by_ωB97M-V_kJ_per_mol": -108.4, "centre": "Si2", "centre's_charge": 1.88, "centre's_neighbours": [{"atoms": "Si2–N6", "group": "NH(Si), which leaves", "length_ang": 1.67, "bond_order": 0.9, "charge": -1.2, "hydrogen_bonds_accepted": 0}, {"atoms": "Si2–N1", "group": "NH₃", "length_ang": 1.803, "bond_order": 0.61, "charge": -0.83, "hydrogen_bonds_accepted": 0, "angle_from_the_leaving_atom": 113}, {"atoms": "Si2–N3", "group": "NH₃", "length_ang": 1.798, "bond_order": 0.62, "charge": -0.82, "hydrogen_bonds_accepted": 0, "angle_from_the_leaving_atom": 110}, {"atoms": "Si2–O4", "group": "O(Si)", "length_ang": 1.591, "bond_order": 0.83, "charge": -0.99, "hydrogen_bonds_accepted": 0, "angle_from_the_leaving_atom": 116}]}, {"point": "saddle 1", "what": "Between the two ends of its descents, Si2–O11 forms.", "unstable_mode_per_cm": "34i", "that_mode_mostly_changes": ["Si2–O11"], "free_energy_at_25_C_kJ_per_mol": {"ωB97M-V": 0.1, "PBE0-D3(BJ)": -7.9, "r²SCAN-D4": -5.7, "LC-ωPBE-D3(BJ)": -4.7, "ωB97M-V in C-PCM": 10.0}, "energy_without_thermal_terms_by_ωB97M-V_kJ_per_mol": -105.4, "centre": "Si2", "centre's_charge": 1.85, "centre's_neighbours": [{"atoms": "Si2–N6", "group": "NH(Si), which leaves", "length_ang": 1.672, "bond_order": 0.9, "charge": -1.17, "hydrogen_bonds_accepted": 0}, {"atoms": "Si2–N1", "group": "NH₃", "length_ang": 1.818, "bond_order": 0.6, "charge": -0.8, "hydrogen_bonds_accepted": 0, "angle_from_the_leaving_atom": 117}, {"atoms": "Si2–N3", "group": "NH₃", "length_ang": 1.811, "bond_order": 0.6, "charge": -0.8, "hydrogen_bonds_accepted": 0, "angle_from_the_leaving_atom": 119}, {"atoms": "Si2–O4", "group": "O(Si)", "length_ang": 1.609, "bond_order": 0.77, "charge": -1.0, "hydrogen_bonds_accepted": 0, "angle_from_the_leaving_atom": 107}, {"atoms": "Si2–O11", "group": "O(P)", "length_ang": 2.615, "bond_order": 0.12, "charge": -1.05, "hydrogen_bonds_accepted": 1, "angle_from_the_leaving_atom": 77}]}, {"point": "intermediate 1", "what": "an adduct", "molecules": "Si₃H₁₅PN₃O₅⁺ + 4 H₂O", "free_energy_at_25_C_kJ_per_mol": {"ωB97M-V": -65.8, "PBE0-D3(BJ)": -73.2, "r²SCAN-D4": -70.7, "LC-ωPBE-D3(BJ)": -74.7, "ωB97M-V in C-PCM": -58.1}, "energy_without_thermal_terms_by_ωB97M-V_kJ_per_mol": -176.8, "centre": "Si2", "centre's_charge": 1.8, "centre's_neighbours": [{"atoms": "Si2–N6", "group": "NH(Si), which leaves", "length_ang": 1.73, "bond_order": 0.78, "charge": -1.17, "hydrogen_bonds_accepted": 1}, {"atoms": "Si2–N1", "group": "NH₃", "length_ang": 1.971, "bond_order": 0.45, "charge": -0.75, "hydrogen_bonds_accepted": 0, "angle_from_the_leaving_atom": 92}, {"atoms": "Si2–N3", "group": "NH₃", "length_ang": 1.932, "bond_order": 0.48, "charge": -0.77, "hydrogen_bonds_accepted": 0, "angle_from_the_leaving_atom": 93}, {"atoms": "Si2–O4", "group": "O(Si)", "length_ang": 1.63, "bond_order": 0.72, "charge": -1.01, "hydrogen_bonds_accepted": 0, "angle_from_the_leaving_atom": 124}, {"atoms": "Si2–O11", "group": "O(P)", "length_ang": 1.675, "bond_order": 0.63, "charge": -0.97, "hydrogen_bonds_accepted": 0, "angle_from_the_leaving_atom": 116}]}, {"point": "saddle 2", "what": "Between the two ends of its descents, Si2–O16 forms.", "unstable_mode_per_cm": "75i", "that_mode_mostly_changes": ["Si2–O16"], "free_energy_at_25_C_kJ_per_mol": {"ωB97M-V": -31.7, "PBE0-D3(BJ)": -34.4, "r²SCAN-D4": -33.0, "LC-ωPBE-D3(BJ)": -36.3, "ωB97M-V in C-PCM": -27.4}, "energy_without_thermal_terms_by_ωB97M-V_kJ_per_mol": -145.0, "centre": "Si2", "centre's_charge": 1.78, "centre's_neighbours": [{"atoms": "Si2–N6", "group": "NH(Si), which leaves", "length_ang": 1.748, "bond_order": 0.72, "charge": -1.19, "hydrogen_bonds_accepted": 0}, {"atoms": "Si2–N1", "group": "NH₃", "length_ang": 1.934, "bond_order": 0.48, "charge": -0.75, "hydrogen_bonds_accepted": 0, "angle_from_the_leaving_atom": 92}, {"atoms": "Si2–N3", "group": "NH₃", "length_ang": 1.937, "bond_order": 0.48, "charge": -0.75, "hydrogen_bonds_accepted": 0, "angle_from_the_leaving_atom": 91}, {"atoms": "Si2–O4", "group": "O(Si)", "length_ang": 1.654, "bond_order": 0.68, "charge": -1.01, "hydrogen_bonds_accepted": 0, "angle_from_the_leaving_atom": 104}, {"atoms": "Si2–O12", "group": "O(P)", "length_ang": 1.715, "bond_order": 0.59, "charge": -0.96, "hydrogen_bonds_accepted": 0, "angle_from_the_leaving_atom": 154}, {"atoms": "Si2–O16", "group": "OH₂", "length_ang": 2.636, "bond_order": 0.11, "charge": -0.73, "hydrogen_bonds_accepted": 1, "angle_from_the_leaving_atom": 77}]}, {"point": "intermediate 2", "what": "an adduct", "molecules": "Si₃H₁₇PN₃O₆⁺ + 3 H₂O", "free_energy_at_25_C_kJ_per_mol": {"ωB97M-V": -60.1, "PBE0-D3(BJ)": -60.2, "r²SCAN-D4": -60.0, "LC-ωPBE-D3(BJ)": -66.8, "ωB97M-V in C-PCM": -51.6}, "energy_without_thermal_terms_by_ωB97M-V_kJ_per_mol": -174.8, "centre": "Si2", "centre's_charge": 1.75, "centre's_neighbours": [{"atoms": "Si2–N6", "group": "NH(Si), which leaves", "length_ang": 1.767, "bond_order": 0.69, "charge": -1.19, "hydrogen_bonds_accepted": 0}, {"atoms": "Si2–N1", "group": "NH₃", "length_ang": 1.944, "bond_order": 0.47, "charge": -0.75, "hydrogen_bonds_accepted": 0, "angle_from_the_leaving_atom": 94}, {"atoms": "Si2–N3", "group": "NH₃", "length_ang": 1.947, "bond_order": 0.47, "charge": -0.74, "hydrogen_bonds_accepted": 0, "angle_from_the_leaving_atom": 93}, {"atoms": "Si2–O4", "group": "O(Si)", "length_ang": 1.693, "bond_order": 0.61, "charge": -1.02, "hydrogen_bonds_accepted": 0, "angle_from_the_leaving_atom": 94}, {"atoms": "Si2–O12", "group": "O(P)", "length_ang": 1.798, "bond_order": 0.5, "charge": -0.97, "hydrogen_bonds_accepted": 0, "angle_from_the_leaving_atom": 174}, {"atoms": "Si2–O16", "group": "OH₂", "length_ang": 1.943, "bond_order": 0.39, "charge": -0.69, "hydrogen_bonds_accepted": 0, "angle_from_the_leaving_atom": 88}]}, {"point": "saddle 3", "what": "Between the two ends of its descents, H28 moves from O16 to O10.", "unstable_mode_per_cm": "760i", "that_mode_mostly_changes": ["O16–H28", "O10–H28"], "free_energy_at_25_C_kJ_per_mol": {"ωB97M-V": -54.4, "PBE0-D3(BJ)": -59.3, "r²SCAN-D4": -62.0, "LC-ωPBE-D3(BJ)": -64.9, "ωB97M-V in C-PCM": -46.4}, "energy_without_thermal_terms_by_ωB97M-V_kJ_per_mol": -164.0, "centre": "Si2", "centre's_charge": 1.74, "centre's_neighbours": [{"atoms": "Si2–N6", "group": "NH(Si), which leaves", "length_ang": 1.77, "bond_order": 0.68, "charge": -1.19, "hydrogen_bonds_accepted": 0}, {"atoms": "Si2–N1", "group": "NH₃", "length_ang": 1.955, "bond_order": 0.46, "charge": -0.74, "hydrogen_bonds_accepted": 0, "angle_from_the_leaving_atom": 94}, {"atoms": "Si2–N3", "group": "NH₃", "length_ang": 1.952, "bond_order": 0.46, "charge": -0.74, "hydrogen_bonds_accepted": 0, "angle_from_the_leaving_atom": 93}, {"atoms": "Si2–O4", "group": "O(Si)", "length_ang": 1.705, "bond_order": 0.59, "charge": -1.02, "hydrogen_bonds_accepted": 0, "angle_from_the_leaving_atom": 93}, {"atoms": "Si2–O12", "group": "O(P)", "length_ang": 1.846, "bond_order": 0.46, "charge": -0.96, "hydrogen_bonds_accepted": 0, "angle_from_the_leaving_atom": 178}, {"atoms": "Si2–O16", "group": "OH", "length_ang": 1.85, "bond_order": 0.47, "charge": -0.75, "hydrogen_bonds_accepted": 2, "angle_from_the_leaving_atom": 92}], "other_changing_bonds": [{"atoms": "O10–H28", "length_ang": 1.196, "bond_order": 0.43}, {"atoms": "O16–H28", "length_ang": 1.221, "bond_order": 0.4}]}, {"point": "intermediate 3", "what": "an adduct", "molecules": "Si₃H₁₇PN₃O₆⁺ + 3 H₂O", "free_energy_at_25_C_kJ_per_mol": {"ωB97M-V": -56.8, "PBE0-D3(BJ)": -59.2, "r²SCAN-D4": -61.2, "LC-ωPBE-D3(BJ)": -64.8, "ωB97M-V in C-PCM": -52.6}, "energy_without_thermal_terms_by_ωB97M-V_kJ_per_mol": -170.2, "centre": "Si2", "centre's_charge": 1.74, "centre's_neighbours": [{"atoms": "Si2–N6", "group": "NH(Si), which leaves", "length_ang": 1.773, "bond_order": 0.68, "charge": -1.19, "hydrogen_bonds_accepted": 0}, {"atoms": "Si2–N1", "group": "NH₃", "length_ang": 1.961, "bond_order": 0.45, "charge": -0.74, "hydrogen_bonds_accepted": 0, "angle_from_the_leaving_atom": 94}, {"atoms": "Si2–N3", "group": "NH₃", "length_ang": 1.956, "bond_order": 0.45, "charge": -0.74, "hydrogen_bonds_accepted": 0, "angle_from_the_leaving_atom": 94}, {"atoms": "Si2–O4", "group": "O(Si)", "length_ang": 1.714, "bond_order": 0.58, "charge": -1.02, "hydrogen_bonds_accepted": 0, "angle_from_the_leaving_atom": 92}, {"atoms": "Si2–O12", "group": "O(P)", "length_ang": 1.889, "bond_order": 0.42, "charge": -0.96, "hydrogen_bonds_accepted": 0, "angle_from_the_leaving_atom": 179}, {"atoms": "Si2–O16", "group": "OH", "length_ang": 1.786, "bond_order": 0.54, "charge": -0.83, "hydrogen_bonds_accepted": 2, "angle_from_the_leaving_atom": 94}]}, {"point": "saddle 4", "what": "Between the two ends of its descents, Si2–O12 breaks.", "unstable_mode_per_cm": "47i", "that_mode_mostly_changes": ["Si2–O12"], "free_energy_at_25_C_kJ_per_mol": {"ωB97M-V": -33.7, "PBE0-D3(BJ)": -34.0, "r²SCAN-D4": -35.6, "LC-ωPBE-D3(BJ)": -36.8, "ωB97M-V in C-PCM": -28.7}, "energy_without_thermal_terms_by_ωB97M-V_kJ_per_mol": -147.6, "centre": "Si2", "centre's_charge": 1.8, "centre's_neighbours": [{"atoms": "Si2–N6", "group": "NH(Si), which leaves", "length_ang": 1.715, "bond_order": 0.76, "charge": -1.2, "hydrogen_bonds_accepted": 0}, {"atoms": "Si2–N1", "group": "NH₃", "length_ang": 1.957, "bond_order": 0.46, "charge": -0.75, "hydrogen_bonds_accepted": 0, "angle_from_the_leaving_atom": 101}, {"atoms": "Si2–N3", "group": "NH₃", "length_ang": 1.925, "bond_order": 0.48, "charge": -0.75, "hydrogen_bonds_accepted": 0, "angle_from_the_leaving_atom": 102}, {"atoms": "Si2–O4", "group": "O(Si)", "length_ang": 1.662, "bond_order": 0.68, "charge": -1.01, "hydrogen_bonds_accepted": 0, "angle_from_the_leaving_atom": 104}, {"atoms": "Si2–O12", "group": "O(P)", "length_ang": 2.934, "bond_order": 0.05, "charge": -1.04, "hydrogen_bonds_accepted": 0, "angle_from_the_leaving_atom": 169}, {"atoms": "Si2–O16", "group": "OH", "length_ang": 1.721, "bond_order": 0.63, "charge": -0.84, "hydrogen_bonds_accepted": 2, "angle_from_the_leaving_atom": 107}]}, {"point": "intermediate 4", "what": "an adduct", "molecules": "Si₃H₁₄N₃O₂⁺ + H₃PO₄ + 3 H₂O", "free_energy_at_25_C_kJ_per_mol": {"ωB97M-V": -55.6, "PBE0-D3(BJ)": -63.6, "r²SCAN-D4": -65.3, "LC-ωPBE-D3(BJ)": -60.6, "ωB97M-V in C-PCM": -46.7}, "energy_without_thermal_terms_by_ωB97M-V_kJ_per_mol": -170.6, "centre": "Si2", "centre's_charge": 1.8, "centre's_neighbours": [{"atoms": "Si2–N6", "group": "NH(Si), which leaves", "length_ang": 1.758, "bond_order": 0.7, "charge": -1.16, "hydrogen_bonds_accepted": 1}, {"atoms": "Si2–N1", "group": "NH₃", "length_ang": 1.959, "bond_order": 0.45, "charge": -0.75, "hydrogen_bonds_accepted": 0, "angle_from_the_leaving_atom": 93}, {"atoms": "Si2–N3", "group": "NH₃", "length_ang": 1.977, "bond_order": 0.44, "charge": -0.75, "hydrogen_bonds_accepted": 0, "angle_from_the_leaving_atom": 91}, {"atoms": "Si2–O4", "group": "O(Si)", "length_ang": 1.639, "bond_order": 0.7, "charge": -1.01, "hydrogen_bonds_accepted": 0, "angle_from_the_leaving_atom": 116}, {"atoms": "Si2–O16", "group": "OH", "length_ang": 1.648, "bond_order": 0.77, "charge": -0.89, "hydrogen_bonds_accepted": 1, "angle_from_the_leaving_atom": 120}]}, {"point": "saddle 5", "what": "Between the two ends of its descents, H24 moves from O10 to N6.", "unstable_mode_per_cm": "811i", "that_mode_mostly_changes": ["N6–H24", "O10–H24"], "free_energy_at_25_C_kJ_per_mol": {"ωB97M-V": -52.6, "PBE0-D3(BJ)": -64.6, "r²SCAN-D4": -67.9, "LC-ωPBE-D3(BJ)": -60.9, "ωB97M-V in C-PCM": -42.7}, "energy_without_thermal_terms_by_ωB97M-V_kJ_per_mol": -161.6, "centre": "Si2", "centre's_charge": 1.81, "centre's_neighbours": [{"atoms": "Si2–N6", "group": "NH(Si), which leaves", "length_ang": 1.784, "bond_order": 0.65, "charge": -1.09, "hydrogen_bonds_accepted": 1}, {"atoms": "Si2–N1", "group": "NH₃", "length_ang": 1.953, "bond_order": 0.46, "charge": -0.75, "hydrogen_bonds_accepted": 0, "angle_from_the_leaving_atom": 92}, {"atoms": "Si2–N3", "group": "NH₃", "length_ang": 1.969, "bond_order": 0.45, "charge": -0.76, "hydrogen_bonds_accepted": 0, "angle_from_the_leaving_atom": 91}, {"atoms": "Si2–O4", "group": "O(Si)", "length_ang": 1.633, "bond_order": 0.71, "charge": -1.01, "hydrogen_bonds_accepted": 0, "angle_from_the_leaving_atom": 115}, {"atoms": "Si2–O16", "group": "OH", "length_ang": 1.642, "bond_order": 0.78, "charge": -0.89, "hydrogen_bonds_accepted": 1, "angle_from_the_leaving_atom": 119}], "other_changing_bonds": [{"atoms": "N6–H24", "length_ang": 1.353, "bond_order": 0.36}, {"atoms": "O10–H24", "length_ang": 1.163, "bond_order": 0.47}]}, {"point": "intermediate 5", "what": "an adduct", "molecules": "Si₃H₁₅N₃O₂²⁺ + H₂PO₄⁻ + 3 H₂O", "free_energy_at_25_C_kJ_per_mol": {"ωB97M-V": -54.2, "PBE0-D3(BJ)": -63.5, "r²SCAN-D4": -63.7, "LC-ωPBE-D3(BJ)": -62.3, "ωB97M-V in C-PCM": -41.9}, "energy_without_thermal_terms_by_ωB97M-V_kJ_per_mol": -177.0, "centre": "Si2", "centre's_charge": 1.81, "centre's_neighbours": [{"atoms": "Si2–N6", "group": "NH₂(Si), which leaves", "length_ang": 1.837, "bond_order": 0.57, "charge": -0.97, "hydrogen_bonds_accepted": 0}, {"atoms": "Si2–N1", "group": "NH₃", "length_ang": 1.942, "bond_order": 0.47, "charge": -0.76, "hydrogen_bonds_accepted": 0, "angle_from_the_leaving_atom": 90}, {"atoms": "Si2–N3", "group": "NH₃", "length_ang": 1.946, "bond_order": 0.48, "charge": -0.77, "hydrogen_bonds_accepted": 0, "angle_from_the_leaving_atom": 89}, {"atoms": "Si2–O4", "group": "O(Si)", "length_ang": 1.624, "bond_order": 0.73, "charge": -1.01, "hydrogen_bonds_accepted": 0, "angle_from_the_leaving_atom": 113}, {"atoms": "Si2–O16", "group": "OH", "length_ang": 1.633, "bond_order": 0.81, "charge": -0.89, "hydrogen_bonds_accepted": 1, "angle_from_the_leaving_atom": 119}]}, {"point": "saddle 6", "what": "Between the two ends of its descents, Si2–O8 forms.", "unstable_mode_per_cm": "45i", "that_mode_mostly_changes": ["Si2–O8"], "free_energy_at_25_C_kJ_per_mol": {"ωB97M-V": -28.7, "PBE0-D3(BJ)": -34.6, "r²SCAN-D4": -34.9, "LC-ωPBE-D3(BJ)": -37.4, "ωB97M-V in C-PCM": -11.4}, "energy_without_thermal_terms_by_ωB97M-V_kJ_per_mol": -151.4, "centre": "Si2", "centre's_charge": 1.81, "centre's_neighbours": [{"atoms": "Si2–N6", "group": "NH₂(Si), which leaves", "length_ang": 1.9, "bond_order": 0.52, "charge": -0.95, "hydrogen_bonds_accepted": 0}, {"atoms": "Si2–N1", "group": "NH₃", "length_ang": 1.94, "bond_order": 0.49, "charge": -0.76, "hydrogen_bonds_accepted": 0, "angle_from_the_leaving_atom": 165}, {"atoms": "Si2–N3", "group": "NH₃", "length_ang": 1.879, "bond_order": 0.55, "charge": -0.77, "hydrogen_bonds_accepted": 0, "angle_from_the_leaving_atom": 88}, {"atoms": "Si2–O4", "group": "O(Si)", "length_ang": 1.623, "bond_order": 0.73, "charge": -1.01, "hydrogen_bonds_accepted": 0, "angle_from_the_leaving_atom": 99}, {"atoms": "Si2–O8", "group": "O(P)", "length_ang": 2.925, "bond_order": 0.06, "charge": -1.04, "hydrogen_bonds_accepted": 2, "angle_from_the_leaving_atom": 86}, {"atoms": "Si2–O16", "group": "OH", "length_ang": 1.667, "bond_order": 0.72, "charge": -0.85, "hydrogen_bonds_accepted": 1, "angle_from_the_leaving_atom": 87}]}, {"point": "intermediate 6", "what": "an adduct", "molecules": "Si₃H₁₇PN₃O₆⁺ + 3 H₂O", "free_energy_at_25_C_kJ_per_mol": {"ωB97M-V": -100.5, "PBE0-D3(BJ)": -102.9, "r²SCAN-D4": -103.5, "LC-ωPBE-D3(BJ)": -111.1, "ωB97M-V in C-PCM": -99.0}, "energy_without_thermal_terms_by_ωB97M-V_kJ_per_mol": -228.4, "centre": "Si2", "centre's_charge": 1.76, "centre's_neighbours": [{"atoms": "Si2–N6", "group": "NH₂(Si), which leaves", "length_ang": 1.959, "bond_order": 0.46, "charge": -0.93, "hydrogen_bonds_accepted": 0}, {"atoms": "Si2–N1", "group": "NH₃", "length_ang": 1.931, "bond_order": 0.48, "charge": -0.75, "hydrogen_bonds_accepted": 0, "angle_from_the_leaving_atom": 176}, {"atoms": "Si2–N3", "group": "NH₃", "length_ang": 1.967, "bond_order": 0.46, "charge": -0.75, "hydrogen_bonds_accepted": 0, "angle_from_the_leaving_atom": 89}, {"atoms": "Si2–O4", "group": "O(Si)", "length_ang": 1.703, "bond_order": 0.6, "charge": -1.03, "hydrogen_bonds_accepted": 0, "angle_from_the_leaving_atom": 91}, {"atoms": "Si2–O8", "group": "O(P)", "length_ang": 1.763, "bond_order": 0.52, "charge": -0.98, "hydrogen_bonds_accepted": 0, "angle_from_the_leaving_atom": 90}, {"atoms": "Si2–O16", "group": "OH", "length_ang": 1.733, "bond_order": 0.58, "charge": -0.86, "hydrogen_bonds_accepted": 1, "angle_from_the_leaving_atom": 92}]}, {"point": "saddle 7", "what": "Between the two ends of its descents, Si2–N6 breaks.", "unstable_mode_per_cm": "73i", "that_mode_mostly_changes": ["Si2–N6"], "free_energy_at_25_C_kJ_per_mol": {"ωB97M-V": -67.5, "PBE0-D3(BJ)": -64.0, "r²SCAN-D4": -68.1, "LC-ωPBE-D3(BJ)": -68.8, "ωB97M-V in C-PCM": -59.7}, "energy_without_thermal_terms_by_ωB97M-V_kJ_per_mol": -186.4, "centre": "Si2", "centre's_charge": 1.83, "centre's_neighbours": [{"atoms": "Si2–N6", "group": "NH₂(Si), which leaves", "length_ang": 2.924, "bond_order": 0.09, "charge": -1.01, "hydrogen_bonds_accepted": 0}, {"atoms": "Si2–N1", "group": "NH₃", "length_ang": 1.92, "bond_order": 0.49, "charge": -0.76, "hydrogen_bonds_accepted": 0, "angle_from_the_leaving_atom": 81}, {"atoms": "Si2–N3", "group": "NH₃", "length_ang": 1.906, "bond_order": 0.5, "charge": -0.76, "hydrogen_bonds_accepted": 0, "angle_from_the_leaving_atom": 88}, {"atoms": "Si2–O4", "group": "O(Si)", "length_ang": 1.67, "bond_order": 0.65, "charge": -1.01, "hydrogen_bonds_accepted": 1, "angle_from_the_leaving_atom": 174}, {"atoms": "Si2–O12", "group": "O(P)", "length_ang": 1.682, "bond_order": 0.6, "charge": -0.97, "hydrogen_bonds_accepted": 0, "angle_from_the_leaving_atom": 74}, {"atoms": "Si2–O16", "group": "OH", "length_ang": 1.668, "bond_order": 0.72, "charge": -0.89, "hydrogen_bonds_accepted": 0, "angle_from_the_leaving_atom": 77}]}, {"point": "the products' complex", "molecules": "Si₂H₁₁PN₂O₆ + SiH₆N⁺ + 3 H₂O", "free_energy_at_25_C_kJ_per_mol": {"ωB97M-V": -112.2, "PBE0-D3(BJ)": -118.3, "r²SCAN-D4": -121.7, "LC-ωPBE-D3(BJ)": -119.0, "ωB97M-V in C-PCM": -94.2}, "energy_without_thermal_terms_by_ωB97M-V_kJ_per_mol": -236.4, "centre": "Si2", "centre's_charge": 1.86, "centre's_neighbours": [{"atoms": "Si2–N6", "group": "NH₃(Si), which leaves", "length_ang": 3.87, "bond_order": 0, "charge": -0.79, "hydrogen_bonds_accepted": 0}, {"atoms": "Si2–N1", "group": "NH₃", "length_ang": 1.953, "bond_order": 0.46, "charge": -0.75, "hydrogen_bonds_accepted": 0}, {"atoms": "Si2–N3", "group": "NH₃", "length_ang": 1.949, "bond_order": 0.45, "charge": -0.76, "hydrogen_bonds_accepted": 0}, {"atoms": "Si2–O4", "group": "O(Si)", "length_ang": 1.637, "bond_order": 0.7, "charge": -1.02, "hydrogen_bonds_accepted": 0}, {"atoms": "Si2–O8", "group": "O(P)", "length_ang": 1.66, "bond_order": 0.66, "charge": -0.99, "hydrogen_bonds_accepted": 0}, {"atoms": "Si2–O16", "group": "OH", "length_ang": 1.642, "bond_order": 0.77, "charge": -0.91, "hydrogen_bonds_accepted": 1}]}], "another_path": {"mechanism": "associative: the centre takes a new group, and the bond breaks afterwards", "points": ["the reactants' complex", "saddle 1", "intermediate 1", {"point": "saddle 8", "what": "Between the two ends of its descents, H24 moves from O16 to N6.", "unstable_mode_per_cm": "976i", "that_mode_mostly_changes": ["O16–H24", "N6–H24"], "free_energy_at_25_C_kJ_per_mol": {"ωB97M-V": -30.9, "PBE0-D3(BJ)": -48.4, "r²SCAN-D4": -47.5, "LC-ωPBE-D3(BJ)": -44.1, "ωB97M-V in C-PCM": -15.4}, "energy_without_thermal_terms_by_ωB97M-V_kJ_per_mol": -144.1, "centre": "Si2", "centre's_charge": 1.82, "centre's_neighbours": [{"atoms": "Si2–N6", "group": "NH₂(Si), which leaves", "length_ang": 1.802, "bond_order": 0.64, "charge": -1.05, "hydrogen_bonds_accepted": 0}, {"atoms": "Si2–N1", "group": "NH₃", "length_ang": 1.935, "bond_order": 0.48, "charge": -0.77, "hydrogen_bonds_accepted": 0, "angle_from_the_leaving_atom": 91}, {"atoms": "Si2–N3", "group": "NH₃", "length_ang": 1.946, "bond_order": 0.47, "charge": -0.76, "hydrogen_bonds_accepted": 0, "angle_from_the_leaving_atom": 91}, {"atoms": "Si2–O4", "group": "O(Si)", "length_ang": 1.626, "bond_order": 0.74, "charge": -1.0, "hydrogen_bonds_accepted": 0, "angle_from_the_leaving_atom": 119}, {"atoms": "Si2–O11", "group": "O(P)", "length_ang": 1.65, "bond_order": 0.7, "charge": -0.98, "hydrogen_bonds_accepted": 0, "angle_from_the_leaving_atom": 118}], "other_changing_bonds": [{"atoms": "N6–H24", "length_ang": 1.279, "bond_order": 0.44}, {"atoms": "O16–H24", "length_ang": 1.248, "bond_order": 0.4}]}, {"point": "intermediate 7", "what": "an adduct", "molecules": "Si₃H₁₅PN₃O₅⁺ + 4 H₂O", "free_energy_at_25_C_kJ_per_mol": {"ωB97M-V": -37.0, "PBE0-D3(BJ)": -47.2, "r²SCAN-D4": -43.0, "LC-ωPBE-D3(BJ)": -47.1, "ωB97M-V in C-PCM": -24.6}, "energy_without_thermal_terms_by_ωB97M-V_kJ_per_mol": -154.5, "centre": "Si2", "centre's_charge": 1.83, "centre's_neighbours": [{"atoms": "Si2–N6", "group": "NH₂(Si), which leaves", "length_ang": 1.824, "bond_order": 0.59, "charge": -0.97, "hydrogen_bonds_accepted": 0}, {"atoms": "Si2–N1", "group": "NH₃", "length_ang": 1.925, "bond_order": 0.49, "charge": -0.76, "hydrogen_bonds_accepted": 0, "angle_from_the_leaving_atom": 91}, {"atoms": "Si2–N3", "group": "NH₃", "length_ang": 1.954, "bond_order": 0.47, "charge": -0.76, "hydrogen_bonds_accepted": 0, "angle_from_the_leaving_atom": 89}, {"atoms": "Si2–O4", "group": "O(Si)", "length_ang": 1.619, "bond_order": 0.74, "charge": -1.01, "hydrogen_bonds_accepted": 0, "angle_from_the_leaving_atom": 114}, {"atoms": "Si2–O11", "group": "O(P)", "length_ang": 1.636, "bond_order": 0.72, "charge": -0.98, "hydrogen_bonds_accepted": 0, "angle_from_the_leaving_atom": 121}]}, {"point": "saddle 9", "what": "Between the two ends of its descents, Si2–O16 forms.", "unstable_mode_per_cm": "83i", "that_mode_mostly_changes": ["Si2–O16"], "free_energy_at_25_C_kJ_per_mol": {"ωB97M-V": -28.4, "PBE0-D3(BJ)": -30.7, "r²SCAN-D4": -30.6, "LC-ωPBE-D3(BJ)": -36.2, "ωB97M-V in C-PCM": -13.7}, "energy_without_thermal_terms_by_ωB97M-V_kJ_per_mol": -152.7, "centre": "Si2", "centre's_charge": 1.8, "centre's_neighbours": [{"atoms": "Si2–N6", "group": "NH₂(Si), which leaves", "length_ang": 1.842, "bond_order": 0.57, "charge": -0.95, "hydrogen_bonds_accepted": 0}, {"atoms": "Si2–N1", "group": "NH₃", "length_ang": 1.926, "bond_order": 0.49, "charge": -0.75, "hydrogen_bonds_accepted": 0, "angle_from_the_leaving_atom": 94}, {"atoms": "Si2–N3", "group": "NH₃", "length_ang": 1.926, "bond_order": 0.5, "charge": -0.76, "hydrogen_bonds_accepted": 0, "angle_from_the_leaving_atom": 93}, {"atoms": "Si2–O4", "group": "O(Si)", "length_ang": 1.636, "bond_order": 0.71, "charge": -1.0, "hydrogen_bonds_accepted": 0, "angle_from_the_leaving_atom": 105}, {"atoms": "Si2–O8", "group": "O(P)", "length_ang": 1.644, "bond_order": 0.7, "charge": -0.98, "hydrogen_bonds_accepted": 0, "angle_from_the_leaving_atom": 106}, {"atoms": "Si2–O16", "group": "OH₂", "length_ang": 2.849, "bond_order": 0.07, "charge": -0.79, "hydrogen_bonds_accepted": 0, "angle_from_the_leaving_atom": 170}]}, {"point": "intermediate 8", "what": "an adduct", "molecules": "Si₃H₁₇PN₃O₆⁺ + 3 H₂O", "free_energy_at_25_C_kJ_per_mol": {"ωB97M-V": -79.1, "PBE0-D3(BJ)": -85.7, "r²SCAN-D4": -85.9, "LC-ωPBE-D3(BJ)": -93.9, "ωB97M-V in C-PCM": -61.4}, "energy_without_thermal_terms_by_ωB97M-V_kJ_per_mol": -206.7, "centre": "Si2", "centre's_charge": 1.77, "centre's_neighbours": [{"atoms": "Si2–N6", "group": "NH₂(Si), which leaves", "length_ang": 1.95, "bond_order": 0.47, "charge": -0.92, "hydrogen_bonds_accepted": 0}, {"atoms": "Si2–N1", "group": "NH₃", "length_ang": 1.922, "bond_order": 0.5, "charge": -0.76, "hydrogen_bonds_accepted": 0, "angle_from_the_leaving_atom": 179}, {"atoms": "Si2–N3", "group": "NH₃", "length_ang": 1.928, "bond_order": 0.49, "charge": -0.75, "hydrogen_bonds_accepted": 0, "angle_from_the_leaving_atom": 90}, {"atoms": "Si2–O4", "group": "O(Si)", "length_ang": 1.686, "bond_order": 0.62, "charge": -1.03, "hydrogen_bonds_accepted": 0, "angle_from_the_leaving_atom": 89}, {"atoms": "Si2–O8", "group": "O(P)", "length_ang": 1.725, "bond_order": 0.56, "charge": -0.99, "hydrogen_bonds_accepted": 0, "angle_from_the_leaving_atom": 87}, {"atoms": "Si2–O16", "group": "OH₂", "length_ang": 1.829, "bond_order": 0.46, "charge": -0.7, "hydrogen_bonds_accepted": 0, "angle_from_the_leaving_atom": 90}]}, {"point": "saddle 10", "what": "Between the two ends of its descents, H28 moves from O16 to O15 and H36 moves from O15 to O12.", "unstable_mode_per_cm": "536i", "that_mode_mostly_changes": ["O15–H28", "O16–H28"], "free_energy_at_25_C_kJ_per_mol": {"ωB97M-V": -86.3, "PBE0-D3(BJ)": -95.2, "r²SCAN-D4": -97.0, "LC-ωPBE-D3(BJ)": -102.4, "ωB97M-V in C-PCM": -70.1}, "energy_without_thermal_terms_by_ωB97M-V_kJ_per_mol": -204.7, "note": "By ωB97M-V, with the thermal terms, it lies under a neighbouring minimum, and so is no barrier from that side.", "centre": "Si2", "centre's_charge": 1.77, "centre's_neighbours": [{"atoms": "Si2–N6", "group": "NH₂(Si), which leaves", "length_ang": 1.956, "bond_order": 0.46, "charge": -0.92, "hydrogen_bonds_accepted": 0}, {"atoms": "Si2–N1", "group": "NH₃", "length_ang": 1.929, "bond_order": 0.49, "charge": -0.76, "hydrogen_bonds_accepted": 0, "angle_from_the_leaving_atom": 179}, {"atoms": "Si2–N3", "group": "NH₃", "length_ang": 1.939, "bond_order": 0.48, "charge": -0.75, "hydrogen_bonds_accepted": 0, "angle_from_the_leaving_atom": 90}, {"atoms": "Si2–O4", "group": "O(Si)", "length_ang": 1.693, "bond_order": 0.61, "charge": -1.03, "hydrogen_bonds_accepted": 0, "angle_from_the_leaving_atom": 89}, {"atoms": "Si2–O8", "group": "O(P)", "length_ang": 1.737, "bond_order": 0.55, "charge": -0.99, "hydrogen_bonds_accepted": 0, "angle_from_the_leaving_atom": 87}, {"atoms": "Si2–O16", "group": "OH₂", "length_ang": 1.787, "bond_order": 0.51, "charge": -0.76, "hydrogen_bonds_accepted": 0, "angle_from_the_leaving_atom": 90}], "other_changing_bonds": [{"atoms": "O12–H36", "length_ang": 1.52, "bond_order": 0.19}, {"atoms": "O15–H28", "length_ang": 1.216, "bond_order": 0.41}, {"atoms": "O15–H36", "length_ang": 1.03, "bond_order": 0.64}, {"atoms": "O16–H28", "length_ang": 1.194, "bond_order": 0.42}]}, "intermediate 6", "saddle 7", "the products' complex"]}, "other_minima": [{"point": "intermediate 9", "what": "an adduct", "molecules": "Si₃H₁₅PN₃O₅⁺ + 4 H₂O", "free_energy_at_25_C_kJ_per_mol": {"ωB97M-V": -50.2, "PBE0-D3(BJ)": -57.0, "r²SCAN-D4": -52.7, "LC-ωPBE-D3(BJ)": -58.2, "ωB97M-V in C-PCM": -42.8}, "energy_without_thermal_terms_by_ωB97M-V_kJ_per_mol": -162.3, "centre": "Si2", "centre's_charge": 1.8, "centre's_neighbours": [{"atoms": "Si2–N6", "group": "NH₂(Si), which leaves", "length_ang": 1.957, "bond_order": 0.46, "charge": -0.93, "hydrogen_bonds_accepted": 0}, {"atoms": "Si2–N1", "group": "NH₂", "length_ang": 1.722, "bond_order": 0.81, "charge": -1.0, "hydrogen_bonds_accepted": 1, "angle_from_the_leaving_atom": 91}, {"atoms": "Si2–N3", "group": "NH₃", "length_ang": 1.944, "bond_order": 0.47, "charge": -0.76, "hydrogen_bonds_accepted": 0, "angle_from_the_leaving_atom": 176}, {"atoms": "Si2–O4", "group": "O(Si)", "length_ang": 1.639, "bond_order": 0.7, "charge": -1.01, "hydrogen_bonds_accepted": 0, "angle_from_the_leaving_atom": 90}, {"atoms": "Si2–O8", "group": "O(P)", "length_ang": 1.666, "bond_order": 0.63, "charge": -0.97, "hydrogen_bonds_accepted": 0, "angle_from_the_leaving_atom": 86}]}], "ways_into_side_wells": [{"from": "intermediate 7", "to": "intermediate 9", "point": "saddle 11", "what": "Between the two ends of its descents, H17 moves from N1 to O14 and H29 moves from O14 to O10.", "unstable_mode_per_cm": "568i", "that_mode_mostly_changes": ["N1–H17", "O14–H17"], "free_energy_at_25_C_kJ_per_mol": {"ωB97M-V": -29.6, "PBE0-D3(BJ)": -41.2, "r²SCAN-D4": -42.1, "LC-ωPBE-D3(BJ)": -40.8, "ωB97M-V in C-PCM": -14.9}, "energy_without_thermal_terms_by_ωB97M-V_kJ_per_mol": -143.1, "centre": "Si2", "centre's_charge": 1.81, "centre's_neighbours": [{"atoms": "Si2–N6", "group": "NH₂(Si), which leaves", "length_ang": 1.977, "bond_order": 0.45, "charge": -0.93, "hydrogen_bonds_accepted": 0}, {"atoms": "Si2–N1", "group": "NH₂", "length_ang": 1.774, "bond_order": 0.7, "charge": -0.93, "hydrogen_bonds_accepted": 1, "angle_from_the_leaving_atom": 90}, {"atoms": "Si2–N3", "group": "NH₃", "length_ang": 1.921, "bond_order": 0.49, "charge": -0.77, "hydrogen_bonds_accepted": 0, "angle_from_the_leaving_atom": 177}, {"atoms": "Si2–O4", "group": "O(Si)", "length_ang": 1.631, "bond_order": 0.73, "charge": -1.0, "hydrogen_bonds_accepted": 0, "angle_from_the_leaving_atom": 88}, {"atoms": "Si2–O8", "group": "O(P)", "length_ang": 1.654, "bond_order": 0.68, "charge": -0.98, "hydrogen_bonds_accepted": 0, "angle_from_the_leaving_atom": 89}], "other_changing_bonds": [{"atoms": "N1–H17", "length_ang": 1.398, "bond_order": 0.34}, {"atoms": "O10–H29", "length_ang": 1.5, "bond_order": 0.2}, {"atoms": "O14–H17", "length_ang": 1.145, "bond_order": 0.5}, {"atoms": "O14–H29", "length_ang": 1.039, "bond_order": 0.63}]}], "net_reaction": {"about": "That bond's reaction with the neutral reagent, between separate molecules in the continuum with no explicit water, each at 1 mol/L but for water, which is pure. The form of N[Si](N)(O[SiH3])OP(=O)(O)O that is used has NH₃(Si) and O(P) in place of the named form's NH₂(Si) and OH(P), since none was found that is clearly lower by ωB97M-V. Against eight measured equilibria, ωB97M-V's net reactions are 28 kJ/mol (109%) too favourable for the four in which HF replaces a borate's OH, and 6 (47%) off on average for the rest.", "smiles": "N[Si](N)(N[SiH3])O[SiH3] + O=P(O)(O)O >> N[SiH3] + N[Si](N)(O[SiH3])OP(=O)(O)O", "free_energy_at_25_C_kJ_per_mol": {"ωB97M-V": -57.2, "PBE0-D3(BJ)": -58.7, "r²SCAN-D4": -62.4, "LC-ωPBE-D3(BJ)": -60.3, "CCSD(T)": -57.2, "ωB97M-V in C-PCM": -49.7}, "energy_without_thermal_terms_by_ωB97M-V_kJ_per_mol": -71.2}, "other_saddles_or_held_points": {"about": "These are the structures' own B3LYP-D4 energies, with no thermal terms, above the reactants' complex. None is on the paths above.", "list": [{"between": ["intermediate 4", "an adduct"], "is_a_saddle": true, "energy_kJ_per_mol": 16.4, "changing_bonds_ang": ["O–H 1.14", "O–H 1.30"]}, {"between": ["the reactants' complex", "an adduct"], "is_a_saddle": true, "energy_kJ_per_mol": 20.5, "changing_bonds_ang": ["Si–O 2.46"]}, {"between": ["the reactants' complex", "an adduct"], "is_a_saddle": true, "energy_kJ_per_mol": 21.4, "changing_bonds_ang": ["Si–O 2.46"]}]}, "starts_in_the_search": 8910, "series": ["Si–NHSiH₃, with NH₂ or OSiH₃ on the centre, in which what changes is the number of OSiH₃ groups on the centre", "Si(OSiH₃)(NH₂)₂–NHSiH₃ with each etchant"], "structures_ang": {"the separate cluster": ["N -0.035 -0.396 -2.389", "Si -0.227 -0.539 -0.695", "N -1.629 -1.474 -0.460", "N 1.040 -1.217 0.255", "Si 2.023 -0.392 1.412", "O -0.251 1.017 -0.133", "Si -1.161 2.187 0.565", "H -0.049 -1.234 -2.967", "H 0.623 0.284 -2.763", "H -2.465 -1.341 -1.025", "H -1.845 -1.887 0.443", "H 1.264 -2.199 0.098", "H 1.221 0.198 2.516", "H 2.969 -1.380 1.990", "H 2.813 0.718 0.814", "H -0.248 3.176 1.188", "H -2.047 1.609 1.606", "H -1.997 2.869 -0.455"], "the reactants' complex": ["N -0.210 1.176 1.023", "Si -1.315 -0.143 0.483", "N -0.427 -1.614 1.018", "O -2.645 0.007 1.342", "Si -4.224 -0.107 1.839", "N -1.516 -0.181 -1.174", "Si -2.843 0.342 -2.179", "O 4.157 -1.394 1.290", "P 2.971 -0.610 0.557", "O 2.316 0.233 1.621", "O 2.048 -1.572 -0.159", "O 3.757 0.285 -0.492", "O 0.945 -0.970 -2.531", "O 0.205 2.928 -1.068", "O 0.740 -1.025 3.498", "O 2.156 1.409 -2.283", "H -0.559 1.657 1.862", "H 0.771 0.849 1.255", "H 0.496 -1.721 0.504", "H -0.969 -2.476 0.873", "H -4.933 -1.065 0.962", "H -4.219 -0.584 3.238", "H -4.833 1.237 1.744", "H -0.690 -0.505 -1.710", "H -2.420 1.450 -3.069", "H -3.325 -0.781 -3.019", "H -3.928 0.804 -1.284", "H 1.446 -0.591 2.962", "H 0.583 3.781 -0.807", "H 1.409 -1.302 -1.719", "H 1.090 -1.631 -3.224", "H 1.697 0.577 -2.572", "H -0.089 1.910 0.266", "H -0.151 -1.564 2.032", "H 0.929 2.459 -1.549", "H 4.617 -2.044 0.732", "H 1.183 -1.738 3.981", "H 2.597 1.766 -3.070", "H 3.181 0.749 -1.173"], "saddle 1": ["N -0.750 1.612 1.527", "Si -1.510 0.327 0.488", "N -0.844 -1.261 1.051", "O -3.027 0.282 1.020", "Si -4.440 0.210 1.867", "N -1.586 0.632 -1.154", "Si -3.027 0.833 -2.129", "O 3.052 -0.852 0.786", "P 2.222 0.487 0.603", "O 1.898 1.006 1.983", "O 0.995 0.240 -0.257", "O 3.183 1.534 -0.102", "O 1.580 -0.794 -2.671", "O 3.493 -2.254 -1.398", "O 0.545 -0.916 3.423", "O 3.473 1.191 -2.697", "H -1.270 1.744 2.406", "H 0.263 1.439 1.788", "H -0.137 -1.619 0.396", "H -1.586 -1.968 1.144", "H -5.548 0.523 0.938", "H -4.597 -1.155 2.418", "H -4.390 1.203 2.965", "H -0.695 0.732 -1.639", "H -3.818 2.006 -1.686", "H -2.563 1.034 -3.520", "H -3.890 -0.369 -2.048", "H 1.173 -0.253 3.046", "H 3.289 -3.195 -1.279", "H 1.229 -0.442 -1.811", "H 0.817 -0.994 -3.232", "H 2.823 0.471 -2.879", "H -0.767 2.523 1.046", "H -0.354 -1.200 1.995", "H 2.785 -1.901 -1.988", "H 3.226 -1.393 -0.049", "H 1.091 -1.678 3.670", "H 4.338 0.819 -2.928", "H 3.322 1.399 -1.094"], "intermediate 1": ["N -0.690 1.874 -0.207", "Si -0.944 -0.040 0.188", "N -1.097 -1.897 0.698", "O -1.927 0.400 1.411", "Si -2.604 0.610 2.887", "N -1.479 -0.353 -1.427", "Si -2.442 0.616 -2.525", "O 3.020 -0.851 0.991", "P 1.921 0.197 1.360", "O 1.614 0.178 2.811", "O 0.706 -0.168 0.442", "O 2.390 1.624 0.913", "O 1.209 -0.202 -2.720", "O 3.181 -1.590 -1.451", "O -0.138 -1.860 3.439", "O 2.321 2.057 -1.623", "H -1.565 2.388 -0.354", "H -0.253 2.332 0.600", "H -0.534 -2.529 0.119", "H -2.062 -2.243 0.663", "H -3.667 1.635 2.766", "H -3.202 -0.662 3.357", "H -1.577 1.069 3.850", "H -1.648 -1.346 -1.608", "H -1.615 1.698 -3.111", "H -2.927 -0.289 -3.589", "H -3.592 1.249 -1.830", "H 0.535 -1.150 3.312", "H 3.044 -2.545 -1.540", "H 0.303 -0.314 -2.356", "H 1.120 -0.272 -3.683", "H 1.954 1.262 -2.084", "H -0.076 2.074 -1.004", "H -0.768 -2.017 1.677", "H 2.441 -1.165 -1.954", "H 3.083 -1.142 0.005", "H 0.370 -2.641 3.703", "H 3.185 2.222 -2.029", "H 2.410 1.791 -0.098"], "saddle 2": ["N 0.327 -1.844 -0.920", "Si -0.644 -0.223 -0.510", "N -1.421 1.375 0.263", "O -0.769 0.265 -2.085", "Si 0.015 1.196 -3.186", "N -2.120 -1.116 -0.229", "Si -3.205 -1.678 -1.443", "O 2.290 1.984 1.366", "P 2.170 0.538 0.788", "O 2.243 -0.539 1.819", "O 3.343 0.532 -0.255", "O 0.854 0.461 -0.033", "O 0.938 2.556 3.460", "O 3.027 -1.291 -2.104", "O -1.310 1.081 3.232", "O -0.359 -1.091 1.963", "H -0.216 -2.455 -1.537", "H 0.514 -2.390 -0.073", "H -2.364 1.533 -0.103", "H -0.867 2.211 0.055", "H 0.243 2.559 -2.644", "H 1.323 0.596 -3.546", "H -0.836 1.279 -4.395", "H -2.508 -1.078 0.712", "H -3.944 -0.602 -2.161", "H -2.457 -2.449 -2.471", "H -4.209 -2.563 -0.799", "H 0.623 -1.069 2.088", "H 3.697 -1.992 -2.141", "H 3.273 -0.175 -0.972", "H 1.408 2.307 4.271", "H 1.750 2.182 2.219", "H 1.239 -1.684 -1.378", "H -1.507 1.335 1.292", "H 2.996 -0.914 -2.998", "H -1.965 0.979 3.938", "H 0.101 2.020 3.462", "H -0.638 -2.011 2.088", "H -1.035 0.170 2.966"], "intermediate 2": ["N 0.117 -2.107 -1.037", "Si -0.771 -0.594 -0.199", "N -1.423 0.938 0.810", "O -1.058 0.147 -1.694", "Si -0.365 1.285 -2.637", "N -2.341 -1.403 -0.151", "Si -3.536 -1.312 -1.380", "O 2.532 1.770 0.866", "P 2.118 0.259 0.799", "O 1.888 -0.344 2.160", "O 3.314 -0.428 0.063", "O 0.862 0.151 -0.083", "O 0.583 3.107 1.927", "O 2.751 -1.311 -2.311", "O 0.452 1.274 3.912", "O -0.395 -1.372 1.541", "H -0.503 -2.529 -1.733", "H 0.363 -2.856 -0.383", "H -2.266 1.308 0.363", "H -0.763 1.719 0.903", "H -0.138 2.549 -1.888", "H 0.934 0.829 -3.195", "H -1.288 1.560 -3.765", "H -2.625 -1.883 0.699", "H -3.072 -1.838 -2.693", "H -4.687 -2.150 -0.944", "H -4.063 0.059 -1.630", "H 0.495 -1.130 1.951", "H 3.393 -1.937 -2.685", "H 3.134 -0.750 -0.882", "H 0.734 4.028 2.187", "H 1.815 2.371 1.272", "H 0.987 -1.847 -1.524", "H -1.694 0.674 1.762", "H 2.645 -0.615 -2.980", "H 0.952 1.446 4.724", "H 0.483 2.588 2.768", "H -0.575 -2.313 1.698", "H 1.012 0.655 3.388"], "saddle 3": ["N 0.330 -1.947 -0.905", "Si -0.682 -0.404 -0.260", "N -1.484 1.213 0.481", "O -0.867 0.164 -1.857", "Si -0.022 1.044 -2.938", "N -2.228 -1.266 -0.289", "Si -3.307 -1.316 -1.621", "O 2.331 2.024 1.331", "P 2.139 0.590 0.769", "O 1.963 -0.447 1.886", "O 3.450 0.372 -0.043", "O 0.920 0.505 -0.154", "O 0.430 2.877 2.776", "O 3.159 -1.408 -1.889", "O -0.903 0.727 3.737", "O -0.345 -0.945 1.477", "H -0.170 -2.364 -1.695", "H 0.422 -2.689 -0.205", "H -2.089 1.645 -0.223", "H -0.815 1.929 0.778", "H 0.202 2.436 -2.468", "H 1.298 0.433 -3.246", "H -0.814 1.097 -4.192", "H -2.578 -1.680 0.572", "H -3.840 0.009 -2.044", "H -2.724 -1.949 -2.836", "H -4.479 -2.143 -1.214", "H 0.827 -0.810 1.797", "H 3.829 -2.108 -1.946", "H 3.394 -0.342 -0.767", "H 0.731 3.438 3.508", "H 1.569 2.373 1.946", "H 1.283 -1.739 -1.237", "H -2.080 1.007 1.287", "H 3.124 -1.007 -2.773", "H -0.496 0.334 4.524", "H -0.045 2.110 3.195", "H -0.667 -1.830 1.710", "H -0.766 0.068 3.025"], "intermediate 3": ["N 0.300 -1.960 -0.870", "Si -0.734 -0.429 -0.212", "N -1.535 1.216 0.480", "O -0.880 0.145 -1.821", "Si -0.026 1.050 -2.872", "N -2.288 -1.277 -0.304", "Si -3.311 -1.333 -1.679", "O 2.330 2.037 1.351", "P 2.140 0.633 0.741", "O 2.052 -0.449 1.869", "O 3.439 0.421 -0.079", "O 0.898 0.518 -0.120", "O 0.446 2.889 2.768", "O 3.160 -1.414 -1.853", "O -0.815 0.700 3.665", "O -0.402 -0.931 1.469", "H -0.183 -2.372 -1.672", "H 0.385 -2.704 -0.172", "H -2.130 1.641 -0.235", "H -0.860 1.929 0.769", "H 0.161 2.444 -2.389", "H 1.312 0.471 -3.161", "H -0.790 1.101 -4.145", "H -2.664 -1.701 0.542", "H -3.830 -0.011 -2.129", "H -2.680 -1.970 -2.869", "H -4.498 -2.161 -1.320", "H 1.091 -0.809 1.878", "H 3.846 -2.100 -1.894", "H 3.389 -0.318 -0.783", "H 0.755 3.429 3.512", "H 1.553 2.399 1.964", "H 1.256 -1.743 -1.185", "H -2.135 1.028 1.286", "H 3.112 -1.037 -2.748", "H -0.371 0.290 4.422", "H -0.018 2.100 3.170", "H -0.783 -1.788 1.710", "H -0.689 0.068 2.917"], "saddle 4": ["N 0.152 -2.031 -0.887", "Si -1.086 -0.626 -0.318", "N -1.638 1.107 0.312", "O -0.877 0.035 -1.828", "Si -0.080 0.985 -2.893", "N -2.582 -1.455 -0.442", "Si -3.571 -1.580 -1.853", "O 2.806 2.186 1.643", "P 2.333 0.988 0.759", "O 2.037 -0.222 1.738", "O 3.656 0.626 -0.004", "O 1.160 1.250 -0.113", "O 0.949 2.936 3.252", "O 3.032 -1.343 -1.617", "O -0.760 0.831 3.550", "O -0.514 -0.866 1.288", "H -0.135 -2.388 -1.804", "H 0.189 -2.841 -0.259", "H -2.248 1.577 -0.363", "H -0.799 1.691 0.431", "H -0.143 2.414 -2.502", "H 1.332 0.567 -3.056", "H -0.768 0.828 -4.200", "H -2.953 -1.880 0.407", "H -4.054 -0.258 -2.334", "H -2.846 -2.217 -2.984", "H -4.747 -2.415 -1.506", "H 1.090 -0.524 1.644", "H 3.626 -2.111 -1.628", "H 3.514 -0.127 -0.660", "H 1.282 3.159 4.135", "H 2.091 2.513 2.305", "H 1.127 -1.708 -1.004", "H -2.133 1.083 1.207", "H 2.957 -1.064 -2.545", "H -0.560 0.320 4.349", "H 0.339 2.162 3.385", "H -0.488 -1.791 1.580", "H -0.690 0.188 2.813"], "intermediate 4": ["N -1.466 -0.096 -2.045", "Si -0.276 -1.019 -0.792", "N 0.835 -2.059 0.470", "O -0.071 -2.215 -1.894", "Si -0.389 -3.622 -2.669", "N 0.910 0.277 -0.839", "Si 2.396 0.174 -1.772", "O 0.875 3.287 1.418", "P 0.949 2.044 2.368", "O 1.741 0.907 1.644", "O -0.380 1.626 2.900", "O 1.989 2.445 3.488", "O -0.892 -1.087 2.896", "O -0.709 2.915 -0.576", "O -2.457 1.611 0.996", "O -1.509 -0.955 0.301", "H -1.755 0.833 -1.722", "H -2.328 -0.629 -2.202", "H 0.995 -1.591 1.367", "H 0.394 -2.958 0.692", "H -1.744 -3.571 -3.272", "H 0.625 -3.806 -3.732", "H -0.322 -4.752 -1.710", "H 1.411 0.659 0.704", "H 3.104 -1.060 -1.360", "H 3.215 1.368 -1.462", "H 2.140 0.121 -3.233", "H -2.309 0.695 0.681", "H 0.248 3.199 0.610", "H -0.726 -0.121 3.009", "H -1.058 3.705 -1.016", "H -1.620 -1.297 3.500", "H -1.031 0.032 -2.965", "H 1.758 -2.287 0.086", "H -1.475 2.497 -0.093", "H 1.630 2.988 4.211", "H -1.835 1.682 1.753", "H 0.457 1.188 -1.003", "H -1.322 -1.129 1.264"], "saddle 5": ["N -1.473 -0.146 -2.024", "Si -0.296 -1.025 -0.738", "N 0.837 -1.979 0.559", "O -0.021 -2.225 -1.811", "Si -0.270 -3.591 -2.681", "N 0.873 0.320 -0.797", "Si 2.318 0.219 -1.835", "O 0.941 3.228 1.446", "P 0.987 1.929 2.341", "O 1.656 0.793 1.547", "O -0.352 1.596 2.923", "O 2.068 2.271 3.452", "O -1.023 -1.065 2.939", "O -0.652 2.880 -0.592", "O -2.427 1.664 1.026", "O -1.536 -0.949 0.336", "H -1.796 0.777 -1.713", "H -2.318 -0.704 -2.187", "H 1.027 -1.448 1.417", "H 0.393 -2.857 0.849", "H -1.556 -3.492 -3.414", "H 0.847 -3.736 -3.642", "H -0.309 -4.763 -1.772", "H 1.301 0.587 0.459", "H 3.066 -0.988 -1.423", "H 3.110 1.444 -1.599", "H 1.926 0.120 -3.259", "H -2.325 0.744 0.710", "H 0.330 3.167 0.638", "H -0.795 -0.108 3.037", "H -0.974 3.651 -1.084", "H -1.804 -1.204 3.495", "H -1.034 -0.013 -2.942", "H 1.748 -2.243 0.169", "H -1.432 2.506 -0.099", "H 1.743 2.834 4.176", "H -1.789 1.707 1.774", "H 0.386 1.213 -0.990", "H -1.374 -1.113 1.308"], "intermediate 5": ["N -1.511 -0.097 -2.065", "Si -0.385 -0.992 -0.761", "N 0.757 -1.846 0.563", "O -0.107 -2.184 -1.829", "Si -0.002 -3.675 -2.512", "N 0.837 0.374 -0.888", "Si 2.160 0.240 -2.138", "O 1.094 3.088 1.638", "P 1.034 1.731 2.477", "O 1.676 0.608 1.706", "O -0.368 1.494 2.981", "O 2.025 2.056 3.693", "O -1.226 -1.075 2.890", "O -0.469 2.847 -0.533", "O -2.357 1.809 1.067", "O -1.620 -0.855 0.298", "H -1.823 0.835 -1.769", "H -2.363 -0.649 -2.213", "H 1.026 -1.193 1.319", "H 0.289 -2.647 1.000", "H -1.339 -4.081 -3.004", "H 0.954 -3.594 -3.639", "H 0.480 -4.651 -1.507", "H 1.285 0.500 0.067", "H 2.905 -0.990 -1.813", "H 2.981 1.456 -1.989", "H 1.492 0.165 -3.450", "H -2.346 0.900 0.710", "H 0.535 3.080 0.808", "H -0.921 -0.139 3.024", "H -0.715 3.594 -1.099", "H -2.048 -1.155 3.397", "H -1.081 0.009 -2.990", "H 1.632 -2.211 0.171", "H -1.290 2.563 -0.045", "H 1.668 2.678 4.349", "H -1.710 1.757 1.811", "H 0.344 1.292 -1.003", "H -1.495 -1.042 1.277"], "saddle 6": ["N 1.587 1.749 0.286", "Si 1.389 -0.099 -0.271", "N 0.695 0.612 -1.865", "O 2.954 -0.343 -0.622", "Si 4.490 -0.762 -0.203", "N 0.711 -1.791 -0.809", "Si 1.087 -3.215 0.258", "O -1.402 0.778 -0.221", "P -2.497 -0.265 -0.351", "O -3.190 -0.482 1.071", "O -2.033 -1.570 -0.939", "O -3.701 0.279 -1.228", "O -4.386 2.754 -0.632", "O -1.909 3.323 0.394", "O -1.342 -1.263 2.793", "O 0.950 -0.524 1.280", "H 2.068 2.342 -0.401", "H 0.684 2.199 0.486", "H -1.394 3.871 -0.217", "H 1.203 1.430 -2.220", "H 4.595 -0.862 1.272", "H 5.412 0.281 -0.708", "H 4.817 -2.066 -0.822", "H 1.041 -2.008 -1.759", "H 1.020 -4.397 -0.628", "H 0.059 -3.282 1.308", "H 2.448 -3.049 0.798", "H -0.547 -1.103 2.243", "H -3.547 3.085 -0.223", "H -1.661 2.384 0.177", "H -2.538 -0.793 1.770", "H -5.053 2.806 0.070", "H 2.143 1.826 1.146", "H -0.280 0.901 -1.637", "H 0.646 -0.051 -2.648", "H -4.003 1.214 -0.993", "H -1.366 -2.224 2.920", "H -0.347 -1.736 -0.897", "H 1.199 0.050 2.021"], "intermediate 6": ["N 0.863 1.859 -0.058", "Si 0.864 -0.028 -0.467", "N 0.745 0.440 -2.374", "O 2.558 -0.032 -0.643", "Si 4.027 -0.441 -0.083", "N 0.778 -1.917 -0.977", "Si 0.848 -3.117 0.374", "O -0.897 0.049 -0.451", "P -2.213 -0.677 -0.804", "O -2.941 -0.932 0.574", "O -2.032 -1.922 -1.599", "O -3.113 0.338 -1.597", "O -3.421 2.608 -0.397", "O -1.548 2.506 1.562", "O -1.437 -0.066 2.513", "O 0.838 -0.433 1.218", "H 0.903 2.491 -0.865", "H 0.026 2.129 0.487", "H -1.529 3.211 2.226", "H 1.629 0.827 -2.716", "H 4.030 -0.475 1.406", "H 5.028 0.554 -0.542", "H 4.424 -1.785 -0.579", "H 1.528 -2.121 -1.649", "H 0.852 -4.446 -0.283", "H -0.363 -2.971 1.198", "H 2.107 -2.932 1.117", "H -0.532 -0.252 2.128", "H -2.782 2.605 0.363", "H -1.576 1.658 2.065", "H -2.414 -0.636 1.387", "H -4.300 2.691 0.004", "H 1.678 2.094 0.516", "H 0.013 1.133 -2.565", "H 0.529 -0.356 -2.983", "H -3.267 1.232 -1.127", "H -1.461 -0.457 3.399", "H -0.108 -2.097 -1.487", "H 1.665 -0.331 1.709"], "saddle 7": ["N -1.165 0.055 -1.605", "Si -0.270 0.782 -0.070", "N 0.928 1.375 1.288", "O -1.665 0.950 0.833", "Si -2.734 2.191 1.075", "N 2.071 0.201 -1.722", "Si 2.913 1.676 -2.094", "O 2.181 -2.376 0.574", "P 0.709 -2.228 0.516", "O 0.118 -3.078 -0.670", "O 0.027 -2.710 1.854", "O 0.202 -0.785 0.322", "O -2.445 -2.483 -0.754", "O 3.486 -0.029 1.249", "O -2.366 -1.586 1.855", "O 0.014 2.232 -0.842", "H -1.819 0.716 -2.038", "H -1.710 -0.790 -1.364", "H 0.601 1.061 2.207", "H 1.010 2.395 1.330", "H -3.334 2.607 -0.215", "H -2.045 3.347 1.698", "H -3.786 1.680 1.982", "H 2.563 -0.453 -1.113", "H 3.118 2.447 -0.847", "H 2.085 2.445 -3.052", "H 4.252 1.469 -2.717", "H -0.878 -2.965 -0.779", "H 3.856 -0.082 2.143", "H -0.905 -2.350 1.972", "H -3.143 -3.071 -1.078", "H 1.746 -0.325 -2.536", "H -0.510 -0.228 -2.341", "H 1.888 0.985 1.193", "H 3.094 -0.917 1.081", "H -2.983 -1.584 2.602", "H -2.650 -2.286 0.189", "H -0.269 2.355 -1.758", "H -2.187 -0.645 1.632"], "the products' complex": ["N 1.299 -0.592 -1.534", "Si 1.351 -0.687 0.416", "N 1.412 -0.751 2.362", "O 2.829 -1.388 0.342", "Si 4.467 -1.287 0.318", "N -2.256 -0.263 1.751", "Si -3.976 -0.560 1.221", "O 1.333 0.972 0.468", "P 0.362 2.219 0.711", "O 0.635 2.820 2.048", "O 0.825 3.251 -0.407", "O -1.059 1.761 0.432", "O -1.709 0.773 -1.966", "O 0.316 2.430 -2.878", "O -1.552 -1.951 -1.664", "O -0.015 -1.596 0.488", "H 1.362 -1.513 -1.981", "H 0.450 -0.144 -1.895", "H 2.221 -0.245 2.738", "H 0.586 -0.337 2.806", "H 5.011 -2.661 0.238", "H 4.907 -0.502 -0.861", "H 4.949 -0.625 1.556", "H -2.164 -0.164 2.771", "H -4.391 -1.833 1.839", "H -3.936 -0.626 -0.249", "H -4.748 0.593 1.722", "H -0.547 -1.793 -0.332", "H -0.001 3.144 -3.453", "H 0.640 2.962 -1.353", "H -1.532 1.143 -1.056", "H -2.586 1.102 -2.217", "H 2.085 -0.041 -1.892", "H 1.479 -1.713 2.710", "H -0.467 1.850 -2.721", "H -1.750 -0.996 -1.825", "H -2.399 -2.355 -1.424", "H -1.837 0.613 1.310", "H -1.593 -1.010 1.462"], "saddle 8": ["N 1.384 -1.430 0.402", "Si -0.376 -0.806 -0.106", "N -2.130 -0.199 -0.689", "O -0.882 -2.330 -0.355", "Si -0.898 -3.963 -0.539", "N -0.631 -0.069 1.519", "Si -1.838 -0.760 2.665", "O 1.169 2.346 -0.466", "P 0.707 1.618 -1.713", "O -0.429 2.235 -2.467", "O 0.324 0.121 -1.277", "O 1.909 1.388 -2.714", "O 4.017 0.331 -1.552", "O -2.481 2.792 -0.786", "O 2.983 0.926 0.911", "O -0.828 2.431 1.268", "H 2.018 -0.659 0.684", "H 1.374 -2.108 1.171", "H -2.222 -0.403 -1.690", "H -2.908 -0.691 -0.240", "H -1.318 -4.283 -1.922", "H 0.457 -4.509 -0.285", "H -1.861 -4.532 0.432", "H -0.817 1.190 1.398", "H -1.816 0.101 3.864", "H -3.152 -0.725 1.992", "H -1.445 -2.148 2.987", "H -0.006 2.563 0.706", "H -1.788 2.736 -1.495", "H 2.340 1.568 0.510", "H 2.729 0.966 -2.297", "H 4.046 -0.632 -1.663", "H 1.841 -1.897 -0.389", "H -2.323 0.810 -0.594", "H -3.042 3.554 -0.992", "H 3.792 0.479 -0.601", "H 3.403 1.372 1.661", "H 0.261 -0.039 2.031", "H -1.564 2.658 0.631"], "intermediate 7": ["N -0.256 1.860 0.161", "Si -0.705 0.133 0.881", "N -1.130 -1.618 1.638", "O -2.042 0.748 1.556", "Si -3.164 1.314 2.617", "N -0.963 -0.547 -0.792", "Si -2.682 -0.598 -1.420", "O 2.388 -1.310 0.256", "P 2.255 -0.545 1.553", "O 2.525 -1.266 2.826", "O 0.764 0.062 1.599", "O 3.156 0.766 1.516", "O 0.359 0.679 -2.889", "O 2.827 -0.122 -2.089", "O 0.440 -2.952 -0.574", "O 2.562 2.156 -0.666", "H -0.947 2.242 -0.494", "H -0.210 2.532 0.935", "H -0.536 -2.381 1.290", "H -2.100 -1.918 1.494", "H -4.446 1.452 1.891", "H -3.311 0.355 3.737", "H -2.722 2.630 3.135", "H -0.548 -1.518 -0.835", "H -3.127 0.805 -1.493", "H -2.600 -1.241 -2.744", "H -3.463 -1.390 -0.451", "H 1.269 -2.470 -0.315", "H 3.594 -0.490 -2.552", "H -0.414 -0.025 -1.536", "H 0.067 0.254 -3.709", "H 2.796 1.475 -1.343", "H 0.672 1.915 -0.297", "H -0.993 -1.586 2.654", "H 1.281 0.357 -2.741", "H 2.726 -0.629 -1.236", "H 0.652 -3.447 -1.379", "H 3.038 2.966 -0.905", "H 2.989 1.352 0.720"], "saddle 9": ["N 0.671 -1.711 -0.638", "Si 0.742 0.030 0.181", "N 0.839 1.663 1.199", "O 2.375 -0.019 0.101", "Si 3.855 -0.261 0.777", "N 0.225 0.903 -1.356", "Si 1.499 1.209 -2.640", "O -0.646 -0.413 0.942", "P -1.760 -0.136 2.057", "O -2.904 -1.047 1.721", "O -2.151 1.394 1.818", "O -1.115 -0.236 3.406", "O -3.115 1.841 -0.590", "O -2.313 -2.387 -0.578", "O -2.165 -0.223 -2.155", "O 1.495 -0.857 2.782", "H 1.230 -1.816 -1.492", "H 1.049 -2.402 0.022", "H -2.588 -1.972 0.282", "H -0.076 2.108 1.351", "H 4.079 0.695 1.886", "H 4.852 -0.021 -0.292", "H 3.978 -1.652 1.268", "H -0.196 1.812 -1.112", "H 0.772 1.807 -3.775", "H 2.068 -0.109 -2.972", "H 2.478 2.135 -2.047", "H 1.636 -1.814 2.805", "H -2.949 -3.096 -0.752", "H -2.567 1.566 0.915", "H -2.860 1.099 -1.192", "H -4.082 1.880 -0.624", "H -0.294 -2.018 -0.835", "H 1.460 2.365 0.782", "H 1.218 1.467 2.132", "H -2.295 -1.083 -1.673", "H -2.431 -0.372 -3.074", "H -0.602 0.394 -1.779", "H 0.588 -0.724 3.149"], "intermediate 8": ["N 1.376 1.342 0.749", "Si 0.829 -0.344 0.005", "N 0.334 0.531 -1.640", "O 2.391 -0.653 -0.549", "Si 3.991 -0.460 -0.755", "N 0.279 -2.062 -0.734", "Si -1.449 -2.599 -0.551", "O -0.789 -0.155 0.574", "P -1.804 0.779 1.348", "O -3.143 0.682 0.494", "O -1.263 2.192 1.345", "O -2.111 0.180 2.695", "O -2.918 1.624 -1.975", "O -0.839 3.161 -1.127", "O -0.446 -1.721 3.348", "O 1.215 -1.163 1.594", "H 1.890 1.935 0.091", "H 0.560 1.891 1.080", "H -0.669 4.112 -1.191", "H 0.099 1.533 -1.517", "H 4.741 -1.261 0.246", "H 4.372 0.969 -0.597", "H 4.374 -0.911 -2.116", "H 0.893 -2.765 -0.303", "H -1.509 -3.923 -1.212", "H -2.298 -1.639 -1.274", "H -1.761 -2.737 0.879", "H 0.510 -1.441 2.342", "H -2.221 2.307 -1.819", "H -1.010 2.959 -0.169", "H -3.080 1.038 -0.445", "H -3.704 2.117 -2.257", "H 1.993 1.204 1.555", "H -0.504 0.128 -2.071", "H 1.078 0.482 -2.343", "H -1.150 -1.026 3.154", "H -0.864 -2.577 3.164", "H 0.548 -2.102 -1.726", "H 2.059 -1.629 1.706"], "saddle 10": ["N 1.377 1.331 0.759", "Si 0.837 -0.357 -0.004", "N 0.346 0.561 -1.640", "O 2.399 -0.640 -0.592", "Si 4.007 -0.467 -0.730", "N 0.278 -2.052 -0.804", "Si -1.430 -2.618 -0.563", "O -0.803 -0.158 0.532", "P -1.805 0.749 1.343", "O -3.162 0.666 0.517", "O -1.276 2.165 1.377", "O -2.086 0.113 2.684", "O -2.950 1.648 -1.935", "O -0.864 3.176 -1.082", "O -0.392 -1.687 3.287", "O 1.186 -1.195 1.535", "H 1.888 1.935 0.109", "H 0.560 1.872 1.098", "H -0.720 4.132 -1.133", "H 0.096 1.554 -1.496", "H 4.708 -1.212 0.348", "H 4.395 0.966 -0.635", "H 4.451 -0.997 -2.043", "H 0.921 -2.759 -0.426", "H -1.491 -3.944 -1.222", "H -2.326 -1.677 -1.254", "H -1.692 -2.766 0.877", "H 0.418 -1.474 2.405", "H -2.247 2.324 -1.773", "H -1.027 2.958 -0.126", "H -3.112 1.039 -0.416", "H -3.733 2.148 -2.211", "H 1.993 1.184 1.563", "H -0.480 0.157 -2.092", "H 1.100 0.539 -2.333", "H -1.132 -0.994 3.101", "H -0.787 -2.561 3.134", "H 0.500 -2.051 -1.808", "H 2.055 -1.608 1.648"], "intermediate 9": ["N 0.271 -1.091 1.926", "Si 0.733 -0.309 0.464", "N 0.643 1.431 1.326", "O 2.272 -0.037 -0.028", "Si 3.818 0.500 0.076", "N 0.720 -2.015 -0.496", "Si 1.532 -2.007 -2.111", "O -0.422 0.187 -0.630", "P -1.549 1.047 -1.275", "O -2.160 1.937 -0.142", "O -0.834 2.059 -2.237", "O -2.519 0.191 -2.000", "O -2.156 -2.451 -0.968", "O -2.520 -1.643 1.704", "O 1.102 3.296 -0.965", "O -3.663 0.797 1.574", "H -1.558 -1.448 1.854", "H 0.511 -2.069 2.075", "H 1.308 1.537 2.099", "H 0.851 2.180 0.646", "H 4.259 0.919 -1.274", "H 4.687 -0.594 0.572", "H 3.891 1.652 1.009", "H 1.144 -2.757 0.074", "H 2.977 -2.200 -1.885", "H 1.239 -0.728 -2.781", "H 0.972 -3.139 -2.881", "H -3.318 -0.131 1.663", "H -2.781 1.468 0.536", "H -0.084 2.583 -1.810", "H -2.391 -2.271 -0.031", "H -2.326 -1.594 -1.415", "H 0.342 -0.588 2.810", "H -0.285 1.639 1.710", "H -2.783 -2.244 2.417", "H 0.956 4.246 -0.831", "H 1.968 3.229 -1.397", "H -0.278 -2.290 -0.622", "H -4.570 0.707 1.243"], "saddle 11": ["N -0.234 -1.670 1.736", "Si 0.517 -0.753 0.416", "N 0.512 0.853 1.470", "O 2.131 -0.693 0.185", "Si 3.649 -0.067 0.284", "N 0.468 -2.365 -0.727", "Si 1.365 -2.218 -2.299", "O -0.481 0.018 -0.653", "P -1.859 -0.127 -1.451", "O -2.970 -0.072 -0.409", "O -1.877 1.193 -2.322", "O -1.829 -1.327 -2.335", "O 1.429 2.783 -0.539", "O -2.769 -1.680 1.536", "O -1.320 3.253 -0.807", "O -2.272 1.874 1.415", "H -1.630 -1.675 1.652", "H -0.005 -2.667 1.770", "H -0.446 1.155 1.712", "H 1.054 0.804 2.339", "H 4.008 0.518 -1.028", "H 4.580 -1.167 0.622", "H 3.700 0.976 1.336", "H 0.849 -3.170 -0.215", "H 0.724 -3.134 -3.263", "H 2.752 -2.639 -2.021", "H 1.306 -0.820 -2.754", "H -2.990 2.181 1.987", "H -2.950 -1.036 0.740", "H -1.695 2.034 -1.780", "H 1.751 2.389 -1.365", "H 2.030 3.524 -0.365", "H -0.060 -1.298 2.674", "H 0.906 1.622 0.903", "H -3.157 -1.276 2.332", "H -1.669 2.915 0.050", "H -0.342 3.180 -0.718", "H -0.511 -2.605 -0.936", "H -2.665 1.186 0.826"]}, "run_times": ["search by a learned potential (OrbMol-v2) plus a model of solvation (39 atoms): 1,421 s on 32 vCPUs (AMD EPYC).", "convergence of saddles, with the descents to their ends, by B3LYP-D4 in C-PCM water, in PySCF, 18 runs (39 atoms): 441 to 5,906 s each on 16 vCPUs (AMD EPYC, Intel Xeon).", "relaxation of the lowest candidates by B3LYP-D4 in C-PCM water, in PySCF, 13 runs (39 atoms): 93 to 1,705 s each on 16 vCPUs (AMD EPYC, Intel Xeon).", "vibrations by B3LYP-D4 in C-PCM water, in PySCF, 46 runs (39 atoms): 825 to 2,670 s each on 32 vCPUs (AMD EPYC, Intel Xeon).", "def2-TZVPD single points in PySCF, in four functionals in SMD water, and in ωB97M-V also in C-PCM and a vacuum, 28 runs (39 atoms): 1,233 to 2,680 s each on 8 vCPUs (AMD EPYC, Intel Xeon).", "search by a learned potential (OrbMol-v2) plus a model of solvation, 6 runs (18 to 21 atoms): 139 to 1,065 s each on 16 vCPUs (AMD EPYC, Intel Xeon).", "relaxation of the lowest candidates by B3LYP-D4 in C-PCM water, in PySCF, 5 runs (18 to 21 atoms): 159 to 338 s each on 8 vCPUs (AMD EPYC, Intel Xeon).", "vibrations by B3LYP-D4 in C-PCM water, in PySCF, 5 runs (18 to 21 atoms): 295 to 446 s each on 16 vCPUs (AMD EPYC, Intel Xeon).", "def2-TZVPD single points in PySCF, in four functionals in SMD water, and in ωB97M-V also in C-PCM and a vacuum, 7 runs (7 to 21 atoms): 45 to 501 s each on 4 vCPUs (AMD EPYC, Intel Xeon).", "search by a learned potential (OrbMol-v2) plus a model of solvation, 2 runs (7 to 8 atoms): 22 to 161 s each on 4 vCPUs (AMD EPYC).", "relaxation of the lowest candidates by B3LYP-D4 in C-PCM water, in PySCF, 2 runs (7 to 8 atoms): 19 to 66 s each on 4 vCPUs (AMD EPYC).", "vibrations by B3LYP-D4 in C-PCM water, in PySCF, 2 runs (7 to 8 atoms): 32 to 79 s each on 4 vCPUs (AMD EPYC)."]}